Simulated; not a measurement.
{"formula": "UCoSn", "space_group": "P-62m", "property": "electric field gradients and quadrupole couplings", "method": {"name": "r²SCAN", "program": "dft", "known_error": "In our tests on 74 crystals, none a known magnet or with a U, 83 quadrupole couplings lay typically 10% from the measured ones, but small ones can be far off, and in four salts with nearly degenerate d orbitals Fe's Mössbauer splittings were mostly 1.6 to 3 times too large."}, "notes": ["The gradients are for atoms at rest. Vzz is the tensor's principal value of largest size. A coupling is the size of eQVzz/h, for the isotope's tabulated quadrupole moment Q (Stone, IAEA, INDC(NDS)-0833, 2021). A site's number counts its element's sites in the structure's order.", "Spin–orbit coupling is left out, which can move the gradients at and beside U and Sn. In our tests it moved some heavy elements' by next to nothing, and Bi's in Bi₂Se₃ by over half.", "The gradients are those of the magnetic state, whose order, uneven filling of the orbitals or slight distortion can give a site a gradient or an asymmetry that the structure's symmetry forbids. Where it makes a site's atoms differ, the largest is given. An NQR line leaves out the hyperfine field of that order, which would split it.", "The remaining notes are on the crystal's structure and ground state.", "A partly filled 5f shell has several states in r²SCAN, and a calculation can end in one that is up to 0.1 eV per atom above the lowest, with another gap and another ranking of the magnetic orders. In our tests, r²SCAN's volumes for metals with moments on uranium ran from 4% too small to 7% too large.", "DFT can miss strong correlation in the 5f bands of uranium, so the real states at the Fermi level may be quite different.", "r²SCAN can give a metal moments that are too large, or that the real one lacks, and can choose the wrong order."], "caution": "Some of these results are doubtful; see the notes after them.", "structure": {"cell": {"a": 7.156, "c": 3.988}, "sites": [["U", "3f", 0.4225, 0, 0], ["Co", "1a", 0, 0, 0], ["Co", "2d", "1/3", "2/3", 0.5], ["Sn", "3g", 0.7522, 0, 0.5]], "relaxed_in": "r²SCAN", "starting_structure": "a calculated one from the Materials Project"}, "values": {"sites": {"U": {"Vzz_1e21_V_per_m2": null}, "Co1": {"Vzz_1e21_V_per_m2": 4.16, "asymmetry": 0.0, "Vzz_axis": "along c", "isotope": "59Co", "quadrupole_coupling_size_MHz": 42.3, "highest_NQR_line_MHz": 9.06}, "Co2": {"Vzz_1e21_V_per_m2": 4.92, "asymmetry": 0.0, "Vzz_axis": "along c", "isotope": "59Co", "quadrupole_coupling_size_MHz": 50.0, "highest_NQR_line_MHz": 10.7}, "Sn": {"Vzz_1e21_V_per_m2": 7.1, "asymmetry": 0.95}}}, "ground_state": {"method": "r²SCAN", "program": "dft", "energy_above_hull_meV_per_atom": 0, "magnetic_order": "ferrimagnetic"}, "notes_on_the_results": {"notes": ["In 10²¹ V/m², Vzz comes out as −8.33 (asymmetry 0.99) at U. That isn't given as a value, since the f shell may be partly filled, and this calculation can't be relied on for which of its orbitals are filled.", "By Löwdin's projections, Co1's d orbitals hold 8.00 electrons, and dxy + dx²−y² − (dxz + dyz)/2 − dz² is +0.12, with z along the axis of Vzz; Co2's d orbitals hold 7.81 electrons, and dxy + dx²−y² − (dxz + dyz)/2 − dz² is +0.02, with z along the axis of Vzz. These counts move charge from anions to cations, so they compare only between sites with like neighbours, and to about 0.03 electron. A positive imbalance makes Vzz more positive, but uneven p orbitals, which aren't counted, often outweigh it.", "At Sn, a coarser mesh of k-points may change the gradient by up to a quarter, or by 0.04 × 10²¹ V/m² where it is small.", "Where the asymmetry is near 1, Vzz's sign and axis say little.", "The remaining notes are on the crystal's structure and ground state.", "Learned potentials relaxed some other structures of this formula and put them higher, and DFT didn't calculate them, so one may still be lower.", "The ground state's moments on uranium are the spins alone, without the orbital moments that spin–orbit coupling brings. The real moments on uranium, and their order, may be quite different, and in many such metals they vanish."]}, "run_times": {"this_property": ["r²SCAN single point with electric field gradients, 2 runs (9 atoms, spin-polarised): 2.0 min (1,296 k-points) and 3.5 min (3,024 k-points) on 16 vCPUs (AMD EPYC).", "r²SCAN single point (9 atoms, 637 k-points, spin-polarised): 4.0 min on 4 vCPUs (AMD EPYC).", "Together these used 1.7 vCPU-hours."]}}